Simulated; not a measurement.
{"formula": "FeCrF5", "space_group": "P-1", "property": "phonon spectrum", "method": {"name": "harmonic phonons by finite displacements in r²SCAN+U", "program": "Our DFT code for the forces and phonopy 4.13 for the interpolation, with our own scripts for the force constants and sums", "known_error": "In our tests of r²SCAN, 11 of 136 crystals with a measured structure had an imaginary mode, and in 7 crystals whose lowest mode was at 20i to 73i cm⁻¹, VASP's lay within 9 cm⁻¹ of it."}, "notes": ["The LO–TO splitting is from Born charges and ε∞ found by perturbation theory in our DFT code with PBEsol+U, on the crystal as relaxed in PBEsol+U, with a U of 2.8 eV on Cr and 3.5 eV on Fe, so the longitudinal modes and the highest frequency are less sure than the rest.", "The optical frequencies at Γ are without the shift of the longitudinal modes.", "The zone's boundary is listed only where a wave doubles the cell.", "The forces are those of its calculated ferrimagnetic order at 0 K.", "A negative frequency is an imaginary one.", "Wavevectors q are in the reciprocal axes of the conventional cell.", "The remaining notes are on the crystal's structure and ground state.", "In our tests on five chlorides and bromides, the gap in r²SCAN with a U was up to 1.5 eV too narrow. We have tested no fluoride, whose gap may be several eV too narrow.", "r²SCAN+U can choose the wrong magnetic order, or give one to a crystal that really has none.", "With a U, an order of the d orbitals can distort a crystal far more than it really does."], "caution": "Some of these results are doubtful; see the notes after them.", "values": {"has_imaginary_modes": true, "most_imaginary_frequency_cm-1": -26, "most_imaginary_at": "q = (−1/4, 3/8, 1/8)", "highest_frequency_cm-1": 749, "optical_frequencies_at_gamma_cm-1": [29, 56, 93, 103, 111, 118, 123, 152, 162, 167, 178, 184, 202, 210, 221, 227, 227, 241, 254, 254, 257, 263, 270, 285, 286, 292, 322, 391, 476, 479, 481, 494, 504, 564, 576, 587, 602, 649, 712], "highest_longitudinal_frequency_at_gamma_cm-1": 743, "frequencies_at_zone_boundary_cm-1": {"q = (0, 1/2, 0)": [14, 76, 79, 86, 102, 107, 110, 118, 132, 135, 150, 164, 169, 178, 182, 195, 200, 204, 207, 225, 228, 243, 248, 261, 278, 294, 296, 297, 312, 332, 395, 436, 463, 481, 519, 550, 563, 568, 625, 649, 656, 706], "q = (1/2, 0, 1/2)": [17, 77, 80, 83, 89, 102, 115, 118, 123, 137, 154, 161, 164, 168, 178, 196, 206, 208, 224, 225, 246, 248, 252, 262, 272, 288, 290, 297, 298, 343, 396, 438, 454, 481, 519, 550, 563, 568, 625, 649, 654, 706], "q = (1/2, 1/2, 1/2)": [24, 71, 72, 73, 98, 104, 116, 118, 123, 139, 151, 157, 160, 174, 184, 192, 202, 212, 215, 221, 225, 229, 242, 254, 267, 268, 284, 302, 305, 322, 436, 476, 482, 498, 504, 531, 568, 576, 587, 617, 649, 712], "q = (0, 0, 1/2)": [53, 57, 71, 79, 87, 102, 110, 115, 134, 134, 143, 144, 152, 158, 187, 191, 230, 231, 234, 237, 240, 252, 263, 264, 267, 270, 281, 284, 359, 360, 373, 386, 476, 492, 492, 494, 576, 581, 594, 601, 738, 738], "q = (1/2, 1/2, 0)": [55, 63, 72, 95, 101, 117, 126, 133, 138, 148, 155, 161, 167, 173, 181, 191, 210, 211, 221, 222, 227, 229, 233, 236, 259, 263, 287, 291, 370, 373, 389, 395, 478, 497, 508, 510, 574, 578, 595, 596, 715, 719], "q = (1/2, 0, 0)": [68, 71, 81, 83, 98, 115, 135, 138, 142, 142, 152, 156, 160, 160, 178, 182, 208, 215, 229, 232, 243, 245, 256, 256, 261, 268, 297, 302, 366, 374, 377, 377, 439, 450, 531, 534, 577, 578, 610, 616, 715, 717], "q = (0, 1/2, 1/2)": [72, 72, 88, 92, 119, 123, 125, 132, 141, 144, 148, 154, 156, 162, 174, 181, 209, 212, 225, 225, 238, 242, 254, 258, 265, 269, 303, 304, 361, 370, 379, 382, 436, 456, 533, 534, 576, 576, 610, 617, 716, 719]}, "dispersion_cm-1": {"(ζ, 0, 0)": {"ζ = 0": [0, 0, 0, 29, 56, 93, 111, 111, 118, 125, 159, 167, 175, 184, 189, 203, 211, 221, 227, 227, 241, 254, 257, 258, 264, 270, 286, 287, 308, 325, 392, 479, 481, 484, 504, 522, 576, 582, 590, 602, 702, 712], "ζ = 1/4*": [29, 54, 68, 82, 90, 104, 114, 118, 136, 142, 146, 152, 167, 173, 187, 194, 210, 215, 227, 242, 246, 250, 255, 256, 262, 263, 283, 293, 318, 345, 392, 443, 458, 468, 522, 530, 576, 579, 589, 619, 706, 718], "ζ = 1/2": [68, 71, 81, 83, 98, 115, 135, 138, 142, 142, 152, 156, 160, 160, 178, 182, 208, 215, 229, 232, 243, 245, 256, 256, 261, 268, 297, 302, 366, 374, 377, 377, 439, 450, 531, 534, 577, 578, 610, 616, 715, 717]}, "(0, ζ, 0)": {"ζ = 0": [0, 0, 0, 29, 56, 93, 103, 111, 118, 123, 159, 167, 176, 180, 184, 204, 210, 221, 227, 227, 242, 254, 257, 259, 267, 270, 286, 286, 292, 322, 392, 479, 481, 482, 504, 519, 576, 587, 602, 649, 664, 712], "ζ = 1/4*": [38, 44, 63, 73, 80, 100, 107, 117, 128, 135, 144, 170, 173, 175, 181, 188, 201, 205, 230, 233, 241, 243, 249, 258, 269, 283, 285, 290, 295, 366, 370, 453, 474, 480, 517, 534, 570, 578, 614, 649, 661, 709], "ζ = 1/2": [14, 76, 79, 86, 102, 107, 110, 118, 132, 135, 150, 164, 169, 178, 182, 195, 200, 204, 207, 225, 228, 243, 248, 261, 278, 294, 296, 297, 312, 332, 395, 436, 463, 481, 519, 550, 563, 568, 625, 649, 656, 706]}, "(0, 0, ζ)": {"ζ = 0": [0, 0, 0, 29, 56, 93, 111, 118, 118, 143, 152, 162, 167, 178, 184, 202, 210, 221, 227, 227, 242, 254, 255, 257, 265, 270, 286, 286, 318, 334, 391, 476, 479, 481, 494, 504, 576, 581, 588, 602, 712, 739], "ζ = 1/4*": [30, 41, 45, 59, 83, 95, 106, 113, 134, 141, 148, 156, 160, 167, 184, 195, 218, 226, 232, 233, 244, 248, 255, 263, 267, 270, 284, 285, 331, 342, 383, 445, 476, 484, 494, 500, 576, 581, 590, 602, 723, 741], "ζ = 1/2": [53, 57, 71, 79, 87, 102, 110, 115, 134, 134, 143, 144, 152, 158, 187, 191, 230, 231, 234, 237, 240, 252, 263, 264, 267, 270, 281, 284, 359, 360, 373, 386, 476, 492, 492, 494, 576, 581, 594, 601, 738, 738]}}, "density_of_states": {"bin_width_cm-1": 40, "percent_of_modes": [1, 6, 10, 12, 9, 12, 12, 6, 3, 3, 2, 5, 3, 3, 6, 3, 1, 3, 1], "percent_imaginary": 0.1}, "mean_frequency_cm-1": null, "zero_point_energy_meV_per_atom": null, "vibrational_entropy_J_per_K_mol_atoms": null, "isochoric_heat_capacity_J_per_K_mol_atoms": null}, "structure": {"cell": {"a": 5.189, "b": 5.349, "c": 7.392, "alpha": 98.69, "beta": 110.15, "gamma": 106.46}, "sites": [["Fe", "2i", 0.2485, 0.4995, 0.7466], ["Cr", "1a", 0, 0, 0], ["Cr", "1f", 0.5, 0, 0.5], ["F", "2i", 0.1392, 0.7861, 0.8544], ["F", "2i", 0.2178, 0.6739, 0.4923], ["F", "2i", 0.2569, 0.9603, 0.2343], ["F", "2i", 0.2987, 0.3234, 0.0164], ["F", "2i", 0.3128, 0.2063, 0.6038]], "relaxed_in": "r²SCAN+U (U = 2.5 eV on Fe and 1 eV on Cr)", "starting_structure": "a calculated one from the Alexandria database"}, "ground_state": {"method": "r²SCAN+U", "program": "our DFT code", "energy_above_hull_meV_per_atom": 33, "magnetic_order": "ferrimagnetic"}, "notes_on_the_results": {"notes": ["The force constants are from frozen waves at 8 distinct wavevectors, on a superlattice that is at least 10 Å across. One more wave was calculated, where the interpolation was imaginary.", "There are imaginary modes at 1 of the 9 wavevectors that were calculated. The lowest calculated mode is 26i cm⁻¹ at q = (−1/4, 3/8, 1/8). It has 91% of its kinetic energy on F. F moves furthest. So the crystal would distort at 0 K, unless zero-point motion prevents it. Heat can make such a structure stable, which harmonic phonons can't show.", "The sums over the modes don't count as values, since they need every mode to be real. With every imaginary mode taken as a real one of the same size, the sums over the zone give a mean frequency of 291 cm⁻¹, a zero-point energy of 54.2 meV per atom, and at 298 K an entropy of 24.4 and a heat capacity of 20.6 J/(K·mol of atoms).", "Its d or f orbitals are ordered, and how its modes split depends on which of their states the search found.", "The dispersion's lines are in the reciprocal axes of the conventional cell, and run from Γ up to the wave that doubles the primitive cell. A point with * is interpolated, which is least sure for the lowest branches, and can make a real mode imaginary. At ζ = 0 the longitudinal modes have their shift for that direction. Here the interpolation may well make the lowest modes too soft.", "The remaining notes are on the crystal's structure and ground state.", "The crystal's relaxation moved far from the starting structure.", "The crystal's relaxation began in space group C2/c with 14 atoms in the primitive cell, and didn't keep that symmetry."]}, "run_times": {"this_property": ["Our DFT code, r²SCAN+U single point, 229 runs (spin-polarised): from 19 s (14 atoms, 144 k-points) to 5.9 min (112 atoms, 20 k-points) on 16 vCPUs (AMD EPYC), summing to 4.3 h.", "Our DFT code, PBEsol+U single point, 4 runs (14 atoms, spin-polarised): from 12 s (36 k-points, light settings) to 34 s (60 k-points) on 4 vCPUs (AMD EPYC), summing to 82 s.", "Our DFT code, PBEsol+U single point (14 atoms, 245 k-points, spin-polarised): 19 s on 16 vCPUs (AMD EPYC).", "Our DFT code, PBEsol+U search for the lowest filling of the orbitals, 2 runs (14 atoms, 18 k-points, spin-polarised, light settings): 10 to 45 s each on 4 vCPUs (AMD EPYC).", "Our DFT code, PBEsol+U relaxation (14 atoms, 60 k-points, spin-polarised, 10 steps): 22 s on 16 vCPUs (AMD EPYC).", "Our DFT code, PBEsol+U single point with band energies, 3 runs (14 atoms, 245 k-points, spin-polarised): from 21 s (bands at 15 k-points) to 34 s (bands at 68 k-points) on 16 vCPUs (AMD EPYC), summing to 85 s.", "Our DFT code, PBEsol+U DFPT permittivity and Born charges with their ground state (14 atoms, 96 k-points, further k-points of its own for the field's response, spin-polarised): 77 s on 16 vCPUs (AMD EPYC).", "phonopy, phonon spectrum and thermal properties from given force constants (14 atoms): 8 s on 4 vCPUs (AMD EPYC).", "phonopy, phonon density of states from given force constants (14 atoms): 3 s on 4 vCPUs (AMD EPYC).", "phonopy, phonon dispersion from given force constants (14 atoms): 1 s on 4 vCPUs (AMD EPYC).", "Together these used 70 vCPU-hours."]}}